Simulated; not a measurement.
{"formula": "TiNiPdAu", "space_group": "I-4m2", "property": "Bader charges", "method": {"name": "r²SCAN, with Bader's analysis of the density", "program": "our DFT code", "known_error": "In our tests on over 100 crystals, our DFT code's and VASP's mean charges of an element differed by 0.01 e in the median, and by about 0.3 e at most, in perchlorates, where our DFT code's match a calculation with all the electrons."}, "notes": ["A Bader charge is not an oxidation state: in a salt it's usually smaller, and in an alloy it also counts how the atoms share the space.", "Our own script averages the atoms' charges, and gives any maximum of the density on a bond between two like atoms of a non-metal or metalloid to those atoms.", "Electrons between the atoms, as in an electride, count as an atom's unless the density has a maximum there.", "The values leave out spin–orbit coupling."], "structure": {"cell": {"a": 3.86, "c": 7.71}, "sites": [["Ti", "2a", 0, 0, 0], ["Ni", "2c", 0, 0.5, 0.25], ["Pd", "2d", 0, 0.5, 0.75], ["Au", "2b", 0, 0, 0.5]], "relaxed_in": "r²SCAN", "starting_structure": "a calculated one from the Alexandria database"}, "values": {"mean_charges_e": {"Ti": 1.55, "Ni": -0.15, "Pd": -0.57, "Au": -0.84}, "mean_basin_volumes_Å3": {"Ti": 9.5, "Ni": 12.6, "Pd": 16.5, "Au": 18.8}}, "ground_state": {"method": "r²SCAN", "program": "our DFT code", "energy_above_hull_meV_per_atom": 54, "magnetic_order": "none"}, "run_times": {"this_property": ["Our DFT code, r²SCAN single point with Bader charges (4 atoms, 3,456 k-points): 29 s on 4 vCPUs (AMD EPYC)."]}}